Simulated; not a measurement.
{"formula": "FeP2", "space_group": "Pnnm", "property": "doping limits", "method": {"name": "r²SCAN supercells of the charged native defects, at one k-point, corrected for their size, and set against HSE06's band edges", "program": "VASP 6.6.1, with our DFT code for the band edges and the permittivity, and pydefect 0.10.1 for the correction", "known_error": "Where two crystals' limits differed by 0.75 eV or more, the one with the lower value had reached the higher measured carrier density in 26 of 26 p-type pairs, mostly against three oxides, and 36 of 47 n-type ones, and in wide gaps the limits can be too hopeful by 0.7 eV or more."}, "notes": ["A limit is the Fermi level at which the first of these native defects costs nothing, and says nothing of whether a dopant dissolves or is shallow."], "values": {"host_band_gap_eV": 1.57, "p_type_limit_above_valence_band_eV": 0.01, "n_type_limit_below_conduction_band_eV": -0.86, "growth_for_these_limits": "the best for each doping"}, "structure": {"cell": {"a": 4.928, "b": 5.633, "c": 2.718}, "sites": [["Fe", "2a", 0, 0, 0], ["P", "4g", 0.1713, 0.3692, 0]], "relaxed_in": "r²SCAN", "starting_structure": "a calculated one from the Materials Project"}, "ground_state": {"method": "r²SCAN", "program": "our DFT code", "energy_above_hull_meV_per_atom": 0, "magnetic_order": "none"}, "notes_on_the_results": {"notes": ["The limits are from vacancies of Fe and P; the vacancy of a whole P₂ group; interstitial Fe and P; the antisites Fe on P and P on Fe. Net charges are in brackets, with any spin. The elements' usual charges are no guide here, so each is taken with its electrons paired at growing charges of both signs, up to one that is too great for it, and beyond 4 only as far as its ions' full charges lead. Unpaired electrons are tried where one of those states has a level for them. A listed state needn't be the defect's stable one anywhere in the gap, and at a high charge may include carriers that the host traps beside it. High spins are tried on an added Fe atom, but seldom on those around a defect. A defect that rebuilds its bonds in a way that wasn't calculated may cost less, which would make a limit too hopeful. No group was calculated as an interstitial. The supercell has 72 atoms, and its images lie 9.9 Å apart. There, at one mean-value k-point, away from Γ, VASP relaxed 106 defect structures with PBEsol, and then, with r²SCAN, each defect's best at each charge that it held. A relaxation stops, often at its first step in the second functional, once it is predicted to gain under 4 meV more in the first or 8 meV in the second, and that gain is counted. One that runs out of steps may have up to 50 meV left. The size correction (after Kumagai and Oba) uses a static permittivity of 27 to 37 by axis.", "Aligned by the mean electrostatic potential, HSE06's valence-band top lies 0.52 eV below r²SCAN's, and its conduction-band bottom 0.40 eV above r²SCAN's, whose gap is 0.65 eV with the supercell's settings. HSE06 may make the gap of a non-magnetic compound of Fe far too wide, as it does that of pyrite, FeS₂, by over 1 eV, and the limits then too deep. The chemical potentials are bounded by the crystal's competing phases, calculated in our DFT code with r²SCAN at 0 K. Any lower form of its own formula is ignored.", "p-type limit: 0.01 eV, counted from the valence-band top into the gap. With the Fermi level there, interstitial Fe (4+, spin 1) costs nothing. By HSE06's edges that is too near the edge to tell whether p-type doping is hindered. This is in the growth that favours p-type doping most, with chemical potentials, counted from the elements at 0 K, of −0.83 eV for Fe and −0.23 eV for P, in equilibrium with solid FeP₄ from the Materials Project.", "In that growth, with the Fermi level at the valence-band top, the formation energies, in the order in which the donors would pin it, are −0.06 eV for interstitial Fe (4+, spin 1), −0.02 eV for P on Fe (4+, spin 1/2), 0.32 eV for interstitial Fe (3+, spin 1/2), 0.55 eV for interstitial P (4+, spin 1/2), 0.53 eV for P on Fe (3+), 1.02 eV for interstitial Fe (2+), 2.33 eV for Fe on P (4+, spin 5/2), 1.25 eV for P on Fe (2+, spin 1/2), 2.20 eV for Fe on P (3+, spin 2), 2.40 eV for interstitial P (3+), 1.73 eV for the P vacancy (2+, spin 3/2), 2.37 eV for Fe on P (2+, spin 5/2), 1.90 eV for the Fe vacancy (+, spin 1/2), 2.14 eV for P on Fe (+), 2.38 eV for the P vacancy (+, spin 1) and 3.05 eV for Fe on P (+, spin 2). Where a defect costs more at a greater charge, by these energies it never takes that charge with the Fermi level in the gap. Interstitial Fe (4+, spin 1) has 5 P at 2.08 to 2.19 Å and 1 Fe at 2.37 Å.", "n-type limit: −0.86 eV, counted from the conduction-band bottom into the gap, and so inside the band. Only with the Fermi level there would the P₂ vacancy (4−) cost nothing. This is in the same growth.", "In that growth, with the Fermi level at the conduction-band bottom, the formation energies, in the order in which the acceptors would pin it, are 3.46 eV for the P₂ vacancy (4−), 3.77 eV for the P₂ vacancy (3−, spin 1/2), 2.71 eV for the P vacancy (−), 5.46 eV for the P₂ vacancy (2−) and 3.30 eV for Fe on P (−, spin 1). Around the P₂ vacancy (4−), its 6 nearest Fe (at first 2.81 Å away) move about 0.1 Å outwards, and its 8 nearest P (at first 2.94 to 2.97 Å away) move about 0.1 Å inwards, counted from where the group's middle was.", "The Fe vacancy (2+), the P vacancy (3+), the P₂ vacancy (2+), the P₂ vacancy (+) and Fe on P (5+) are left out, since each doesn't hold that charge here, and takes electrons from the valence band or from distant atoms. Interstitial P (+), the Fe vacancy (2−), the Fe vacancy (−), the P vacancy (3−), the P vacancy (2−), interstitial Fe (2−), interstitial Fe (−), interstitial P (−), Fe on P (3−), Fe on P (2−) and P on Fe (−) are left out, since each doesn't hold that charge here, and gives electrons to the conduction band or to distant atoms. Whether a defect holds a charge was tested only in PBEsol or r²SCAN, so a state that is left out might be held with the Fermi level between r²SCAN's band edge and HSE06's. Both limits lie beyond r²SCAN's own band edges, so such a state could pin the Fermi level sooner. A hole or an electron in a wide orbital that is made of a band's own states is taken to move with that band's edge from r²SCAN to HSE06. The formation energies above include that change, which is 0.80 eV for interstitial P (3+), 0.52 eV for Fe on P (4+, spin 5/2) and 1.05 eV for the P₂ vacancy (2−). Far inside a band, a charge state that wasn't calculated can form first. So may one that the defect doesn't hold at the band's edge. Such a limit can therefore be too hopeful, by up to about 1 eV.", "The remaining notes are on the crystal's structure and ground state.", "At its size, the gap in r²SCAN is typically 20 to 40% too narrow, by our tests, and can be under half the real one."]}, "run_times": {"this_property": ["Our DFT code, r²SCAN single point (6 atoms, 108 k-points): 5 s on 4 vCPUs (AMD EPYC).", "Our DFT code, HSE06 single point with band energies (6 atoms, 250 k-points, bands at 5 k-points): 66 s on 16 vCPUs (AMD EPYC).", "Our DFT code, r²SCAN single point with band energies (6 atoms, 270 k-points, bands at 4 k-points): 5 s on 4 vCPUs (AMD EPYC).", "Our DFT code, r²SCAN DFPT Γ-point phonons, permittivity and Born charges with their ground state (6 atoms, 320 k-points, further k-points of its own for the field's response): 24 s on 16 vCPUs (AMD EPYC).", "pydefect, finite-size charge corrections, 140 runs: 2 to 3 s each on 4 vCPUs (AMD EPYC), summing to 5.4 min.", "Its runs, timed or not, include those on the perfect crystal, and any on an element, but not those behind its hull of competing phases."]}}